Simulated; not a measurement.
{"fragment": "SiBr2(CH3)2", "formula": "SiC2H6Br2", "face": "W(110)", "about": "Part of a network of reactions for the thermal atomic layer deposition of W on itself. The slab was cut from the crystal at rev-vdW-DF2's lattice (a = 3.172 Å), and is 6.7 Å thick, with its lowest 50% of atoms held. In rev-vdW-DF2's tests of this slab with Cl, CO and an adatom, a finer k-mesh than the energies' moved an energy of adsorption by up to 0.04 eV (2.1%), a wider cell (where the site was the same) by 0.010 eV (0.5%), and more held layers by 0.02 eV (0.8%), where the percentages are of those energies' mean size.", "method": "Plane-wave PAW DFT. rev-vdW-DF2 made the structures and vibrations, from starts that learned potentials proposed, and r²SCAN+rVV10, optB88-vdW and RPBE are single points on those structures. optB88-vdW is close kin to rev-vdW-DF2, so their agreement shows little, and RPBE has no dispersion, so it binds large fragments too weakly. A star marks what is adsorbed. Each fragment is alone in its cell on a clean face, where a film that grows is crowded and rough. Energies are electronic, with no zero-point energy unless they say so. The slab is W64, with its lowest 32 atoms held, in a cell of 1.14 nm² by 27.5 Å, with a dipole correction. Its k-mesh is 3×3 for structures and 3×3 for energies, which are extrapolated from a Gaussian smearing of 0.2 eV. Each energy had a search for lower electronic states. rev-vdW-DF2's also tested for a magnet, and the other methods have spin only where it found one. Free molecules and solids were relaxed in rev-vdW-DF2 too, in cells and meshes of their own, and each method has one cutoff for them and the slab. Atoms count as bonded within 1.22 times the sum of their covalent radii plus 0.1 Å, and hollows of different stacking aren't told apart. Wavenumbers are with the slab held still, so by the reduced mass the stretch of a bond to one of its atoms is too low, by up to about half where that atom is much the lighter.", "search": "The learned potential PET-MAD relaxed 112 starts, which were made by bringing the free molecule down onto the face, so a form that lies behind a barrier isn't among them. It then tried 96 changes to the lowest. Another learned potential relaxed 144 more starts. DFT relaxed 5 of the proposed structures.", "known_errors": ["Against 9 binding energies of H, O and small molecules on Ru, Rh and Ir, derived from measurements, the mean absolute error was 0.33 eV (29% of the mean size) in rev-vdW-DF2, 0.49 (43%) in r²SCAN+rVV10, 0.33 (29%) in optB88-vdW and 0.29 (25%) in RPBE. In rev-vdW-DF2, all of them were too strong. RPBE's error is mostly that of NH₃ and two alkanes, which it binds too weakly or not at all. In rev-vdW-DF2, 7 differences between them of over 0.2 eV (0.61 on average) were 25% off, and 100% had the right sign. So rev-vdW-DF2 missed our pass mark (0.2 eV and 25%, with differences under 50% off and 85% right in sign). Trends between faces are barely tested. No measured case had a halogen, a precursor or a large ligand, or was on Mo or a compound.", "A random 75 early fragments were searched again, about three times as hard and from another seed. In rev-vdW-DF2 that found a state over 0.1 eV lower (3% of a mean formation energy) in 6 of them, by at most 0.8 eV. The larger ones among them had had about 50 to 65 starts on PET-MAD, where later ones have 112."], "adsorption_energy_eV": {"reaction": "SiBr2(CH3)2(g) → SiBr2(CH3)2*", "rev-vdW-DF2": -0.9, "r²SCAN+rVV10": -1.05, "optB88-vdW": -0.95, "RPBE": 0.2, "range": "1.25 eV, 161% of their mean size (0.15 eV without RPBE)", "signs": "differ, but only by RPBE's"}, "formation_energy_eV": {"reaction": "2 CH4(g) + SiH4(g) + 2 HBr(g) → SiBr2(CH3)2* + 4 H2(g)", "rev-vdW-DF2": -2.26, "r²SCAN+rVV10": -2.47, "optB88-vdW": -2.36, "RPBE": -0.75, "range": "1.72 eV, 88% of their mean size (0.21 eV without RPBE)", "signs": "agree"}, "desorption": {"about": "Whole, by detailed balance with an ideal gas, assuming that every collision sticks with no barrier, on 15 sites a nm². It may react sooner. The adsorbate's atoms vibrate harmonically on a rigid slab, with imaginary modes and those under 50 cm⁻¹ raised to that, which understates the entropy of what is loosely bound.", "°C": [200, 300, 400], "rev-vdW-DF2_zero_point_change_on_adsorbing_eV": -0.0, "free_energy_of_adsorption_at_10_Pa_eV": {"rev-vdW-DF2": [0.37, 0.62, 0.87], "r²SCAN+rVV10": [0.22, 0.47, 0.72], "optB88-vdW": [0.32, 0.57, 0.82]}, "log10_rate_constant_per_s": {"rev-vdW-DF2": [7.6, 9.1, 10.2], "r²SCAN+rVV10": [6.1, 7.8, 9.0], "optB88-vdW": [7.2, 8.7, 9.8], "range": [1.5, 1.3, 1.2]}, "unbound_at_this_structure_or_too_weakly_bound_for_a_rate_in": ["RPBE"]}, "in_rev-vdW-DF2": {"bonded": "Br to 1 W (×2)", "bonds_to_the_slab_Å": {"Br10–W(s)": [2.82], "Br11–W(s)": [2.82]}, "own_bonds_Å": {"C1–Si5": 1.86, "Si5–C6": 1.85, "Si5–Br10": 2.29, "Si5–Br11": 2.29}, "bader_charge_e": -0.03, "bader_charges_e": {"C1": -0.73, "Si5": 2.56, "C6": -0.77, "Br10": -0.65, "Br11": -0.65}, "work_function_eV": {"clean": 5.02, "with_it": 3.56}, "d_band_centre_of_the_bonded_atoms_when_clean_eV": 0.0, "largest_move_of_a_slab_atom_Å": 0.06, "wavenumbers_cm-1": "26 28 36 52 72 75 115 133 145 160 171 179 189 303 367 653 685 734 778 785 834 1237 1243 1374 1377 1398 1405 2892 2947 2978 3016 3022 3041", "poses_and_their_eV_above_it_on_the_structures_mesh": [["Br to 1 W (×2)", 0.0], ["Br to 1 W (×2)", 0.05]], "structure_Å": "C1 0.00 0.00 5.66; H2 -0.90 0.63 5.63; H3 -0.24 -0.92 6.21; H4 0.79 0.53 6.21; Si5 0.59 -0.42 3.94; C6 2.10 -1.48 3.85; H7 2.94 -0.98 4.35; H8 2.39 -1.70 2.81; H9 1.90 -2.45 4.35; Br10 -1.16 -1.43 2.86; Br11 0.97 1.57 2.86; W(s) -0.89 -1.32 0.06; W(s) 0.95 1.28 0.06"}, "run_times": ["a search for a fragment's poses with the learned potential PET-MAD (75 atoms): 366 s on 16 vCPUs (Intel Xeon).", "relaxations with a learned potential, and not DFT (75 atoms): 22 s on one shared H100.", "rev-vdW-DF2 relaxation of a slab, 6 runs (64 to 75 atoms): 78 to 1,677 s each on 16 vCPUs (AMD EPYC, Intel Xeon).", "rev-vdW-DF2 single point on a slab, with a search for lower electronic states, 3 runs (64 to 75 atoms): 57 to 320 s each on 16 vCPUs (AMD EPYC, Intel Xeon).", "r²SCAN+rVV10 single point on a slab, with a search for lower electronic states, 2 runs (64 to 75 atoms): 232 to 382 s each on 16 vCPUs (Intel Xeon).", "optB88-vdW single point on a slab, with a search for lower electronic states, 2 runs (64 to 75 atoms): 48 to 260 s each on 16 vCPUs (AMD EPYC, Intel Xeon).", "RPBE single point on a slab, with a search for lower electronic states, 2 runs (64 to 75 atoms): 58 to 67 s each on 16 vCPUs (AMD EPYC, Intel Xeon).", "rev-vdW-DF2 force constants of an adsorbate by finite differences in the DFT code, 2 runs (75 atoms): 1,122 to 3,977 s each on 16 vCPUs (AMD EPYC, Intel Xeon)."]}